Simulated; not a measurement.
{"material": "amorphous Si₄₀Ge₂₁Te₃₉", "nominal_atomic_percent": {"Ge": 21.0, "Si": 40.0, "Te": 39.0}, "how_its_cells_were_made": "A learned potential (a NEP) cooled 6 melts of about 100 atoms (starting temperature 1200 K) at 0.7 K/ps, under 0.3 GPa, and another, PET-MAD, annealed them. VASP, in r²SCAN+rVV10 without spin, then relaxed each glass's atoms and volume at 0 K. The melts were cooled under a load, which was chosen to bring six trial glasses near their measured densities. So fast a quench leaves more disorder than a real glass has, and the composition may really crystallise or unmix.", "cell": "Number 2 of 6. One cell's values scatter about the glass's.", "atoms_in_the_cell": {"Ge": 21, "Si": 40, "Te": 39}, "structure": {"method": "A learned potential's quench, last relaxed in r²SCAN+rVV10 by our DFT code.", "cubic_cell_side_angstrom": 14.281, "positions_angstrom": {"Ge": [[9.11, 7.66, 13.47], [12.34, 1.29, 13.41], [12.19, 4.26, 10.64], [2.09, 10.04, 7.96], [8.76, 5.48, 1.68], [10.28, 9.13, 11.75], [4.67, 5.97, 8.63], [10.72, 10.9, 7.28], [2.69, 9.02, 10.08], [14.16, 13.41, 1.67], [8.38, 5.02, 10.0], [11.35, 2.43, 1.34], [1.89, 13.45, 3.22], [4.61, 1.7, 13.09], [0.82, 1.71, 1.09], [3.3, 12.36, 13.38], [0.86, 12.81, 13.65], [3.95, 0.46, 2.37], [9.56, 7.9, 1.64], [11.81, 10.81, 12.9], [14.02, 11.36, 11.87]], "Si": [[5.87, 8.46, 6.1], [2.8, 6.6, 9.98], [13.13, 3.73, 6.88], [4.04, 10.07, 13.11], [13.49, 12.25, 9.65], [7.32, 11.74, 7.06], [0.82, 9.19, 11.58], [11.55, 7.92, 10.05], [0.51, 6.77, 6.74], [10.67, 5.73, 9.38], [8.61, 10.11, 8.19], [3.44, 11.67, 6.75], [2.02, 11.64, 4.87], [8.37, 10.02, 10.57], [2.26, 8.25, 6.39], [6.24, 13.31, 8.4], [7.97, 4.13, 12.23], [4.63, 3.96, 12.08], [7.67, 8.02, 7.56], [7.31, 3.34, 8.59], [6.83, 6.8, 9.37], [0.69, 6.28, 9.04], [10.33, 5.76, 5.16], [5.48, 10.77, 5.95], [13.71, 7.38, 10.77], [4.75, 9.93, 10.85], [10.23, 13.26, 1.54], [6.73, 7.59, 13.02], [11.9, 10.15, 0.91], [12.15, 9.15, 8.13], [14.02, 0.05, 6.59], [12.58, 7.38, 6.68], [5.54, 12.12, 10.35], [6.22, 5.33, 13.15], [4.15, 6.88, 6.39], [14.05, 10.59, 8.1], [6.59, 8.51, 10.92], [11.46, 5.36, 7.18], [7.06, 13.65, 3.9], [8.27, 6.52, 5.87]], "Te": [[8.02, 0.89, 8.65], [0.65, 14.22, 8.95], [4.09, 14.05, 7.31], [8.13, 0.35, 1.79], [9.73, 10.84, 2.08], [6.27, 4.7, 1.32], [8.91, 12.93, 5.45], [0.89, 4.62, 5.45], [4.86, 3.44, 9.49], [12.16, 7.68, 0.86], [3.31, 2.8, 1.23], [7.6, 12.1, 11.82], [9.94, 5.01, 13.58], [11.77, 0.34, 3.05], [0.72, 1.06, 12.64], [13.97, 10.71, 2.1], [5.25, 13.32, 0.54], [1.35, 1.11, 4.95], [2.36, 9.24, 4.05], [7.01, 4.24, 6.25], [7.37, 1.74, 12.63], [13.73, 11.83, 5.76], [11.76, 7.67, 4.33], [7.13, 7.76, 4.01], [0.09, 3.75, 9.18], [13.6, 3.8, 1.57], [11.14, 1.98, 11.12], [10.76, 13.3, 13.25], [2.42, 5.07, 11.98], [9.77, 3.85, 3.55], [11.9, 1.51, 6.67], [2.05, 8.61, 13.72], [3.76, 5.61, 4.33], [13.3, 5.62, 12.54], [3.69, 13.61, 11.09], [5.56, 11.57, 3.53], [5.61, 1.45, 4.14], [11.02, 12.5, 9.48], [5.77, 9.19, 0.46]]}}, "density": {"method": "The volume that VASP's r²SCAN+rVV10 gave after the learned potential's quench.", "known_error": "It was about 4% under the measured density in 32 chalcogenide glasses and films.", "g_per_cm3": 4.35}, "thermal_conductivity": {"method": "Calculated by the harmonic theory of Allen and Feldman, in r²SCAN+rVV10 without spin, by our plane-wave PAW DFT code. That relaxed the cell's atoms again at its volume, to 0.003 eV/Å, and found its force constants by perturbation theory, at 300 eV and Γ. They were interpolated to 4×4×4 wavevectors. The long-ranged forces of the Born charges are left out in this cell, where the filled and empty levels at that k-point, which may be a defect's, lie within 0.5 eV, and the levels there are smeared by 0.05 eV. A mode's diffusivity sums its couplings to the others by the heat flux, and we gave that sum's delta function a Gaussian's standard deviation of 0.51 meV, which is four spacings of the lower half of the modes. The modes have Bose–Einstein statistics, and the structure is frozen at every temperature. Anharmonicity, the long free paths of sound waves, any electrons' heat and a film's interfaces are left out.", "known_error": "It usually reads low, and it failed its check on changes. For about 35 chalcogenide glasses and films at room temperature, it gave a median of about 0.75 of the measured value, and 0.6 to 1.15 for eight in ten. Most bulk selenides read about 0.7, as did Ge₂Sb₂Te₅, the best-measured film, while one laboratory's films and two Te-rich glasses mostly read high. It followed the changes among bulk Ge–Ga–Se glasses, but among like tellurides it did worse than assuming none. Other temperatures are unchecked, and many such glasses soften or crystallise below 600 K.", "at_300_k_w_per_m_k": 0.154, "along_x_y_and_z_at_300_k_w_per_m_k": [0.176, 0.14, 0.145], "by_temperature_w_per_m_k": {"100 K": 0.132, "150 K": 0.143, "200 K": 0.149, "250 K": 0.152, "300 K": 0.154, "400 K": 0.156, "500 K": 0.156, "600 K": 0.157}}, "run_times": ["r²SCAN+rVV10 relaxation, perturbation theory and Allen–Feldman sums in our DFT code (100 atoms): 565 s on 16 vCPUs (AMD EPYC)."]}